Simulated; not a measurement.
{"formula": "LaPd4P2", "space_group": "P4_2/mnm", "property": "relaxed structure and formation energy", "method": {"name": "r²SCAN", "program": "dft", "known_error": "On compounds other than oxides and halides in our tests, it missed measured formation enthalpies by 0.06 eV per atom and volumes by 1.6% on average. Its competing phases and elements may have used any of our builds. Put on one zero, their energies agreed within 0.13 meV per atom in nine of ten, but about one magnetic run in fifty ended in another state."}, "notes": ["A learned potential took the relaxation's first steps, and DFT finished it. No distortion of lower symmetry was looked for, except any that an order of spins or orbitals brings, so the crystal may be unstable against one.", "The hull is built from a list of measured and predicted phases of these elements, in the same method. Most of those were relaxed by a learned potential and then loosely by DFT, which in a few left the potential's cell as it was.", "In our tests the cohesive energies of 22 transition metals missed by 0.4 eV per atom on average, and a compound carries its elements' errors in proportion.", "The states at the Fermi level are averaged over about 0.1 eV.", "The formation energy is relative to double hcp La, fcc Pd (ferromagnetic in r²SCAN, unlike the real metal; the moments lower that metal by about 10 meV per Pd atom) and black P (measured enthalpies usually start from red P or else from white P, which lies higher)."], "structure": {"cell": {"a": 7.836, "c": 3.817}, "sites": [["La", "2a", 0, 0, 0], ["Pd", "8i", 0.1622, 0.5918, 0], ["P", "4f", 0.2795, 0.2795, 0]], "relaxed_in": "r²SCAN", "before_relaxation": {"source": "a calculated one from the Alexandria database", "space_group": "P4_2/mnm", "cell": {"a": 7.811, "c": 3.886}, "sites": [["La", "2a", 0, 0, 0], ["Pd", "8i", 0.1639, 0.5894, 0], ["P", "4f", 0.2793, 0.2793, 0]]}}, "values": {"formation_energy_eV_per_atom": -0.894, "energy_above_hull_meV_per_atom": 56, "cohesive_energy_eV_per_atom": 4.77, "band_gap_eV": 0.0, "states_at_fermi_level_per_eV_per_atom": 0.81, "unenhanced_sommerfeld_coefficient_mJ_per_K2_per_mol_of_atoms": 1.91, "density_g_per_cm3": 8.88, "volume_Å3_per_atom": 16.74, "magnetic_order": "none", "dimensions_of_bonding": 3, "is_polar": false, "nearest_neighbours_Å": {"Pd–P": 2.45, "La–P": 3.1}, "neighbours": {"La": "6 P at 3.10 Å, 12 Pd (8 at 3.34 and 4 at 3.44 Å) and 2 La at 3.82 Å [LaP₆ octahedron, angles 76 to 104°]", "Pd": "3 P (2 at 2.45 and 1 at 2.61 Å), 6 Pd (1 at 2.73, 4 at 2.81 and 1 at 2.92 Å) and 3 La (2 at 3.34 and 1 at 3.44 Å)", "P": "6 Pd (4 at 2.45 and 2 at 2.61 Å) and 3 La at 3.10 Å"}, "lowest_mixture_of_other_formulas": [{"formula": "La2Pd4P3", "space_group": "I-4m2", "share_of_atoms": 0.562, "formation_energy_eV_per_atom": -1.188, "structure_is_by_analogy": true}, {"formula": "La2Pd21P6", "space_group": "Fm-3m", "share_of_atoms": 0.259, "formation_energy_eV_per_atom": -0.677, "structure_is_from": "Alexandria"}, {"formula": "Pd3P", "space_group": "Pnma", "share_of_atoms": 0.179, "formation_energy_eV_per_atom": -0.509, "structure_is_from": "the Materials Project"}], "energy_above_that_mixture_meV_per_atom": 40}, "notes_on_the_results": {"notes": ["Through its 6 P, La shares edges with 2 La and 12 Pd, and corners with 8 La (La–P–La 142°) and 12 Pd. Through its 3 P, Pd shares edges with 3 La and 1 Pd, and corners with 3 La and 13 Pd (Pd–P–Pd 67 to 146°).", "The crystal lies 56 meV per atom above another structure of this formula, one built by analogy with a form of CePt₄P₂, in space group Pnma. That structure has a formation energy of −0.950 eV per atom and 17.2 Å³ per atom, and is listed with 28 atoms in its primitive cell. On its own mesh of k-points, that structure's gap is zero in r²SCAN.", "The relaxed crystal is itself among the listed phases, one from Alexandria.", "No lower state came from starting with parallel or opposed spins."]}, "run_times": {"relaxation_and_ground_state": ["The learned potential PET-MAD, first guess at the structure, which DFT may not use (14 atoms): 13 s on 4 vCPUs (AMD EPYC).", "r²SCAN single point, 7 runs (14 atoms): from 11 s (160 k-points, light settings) to 25 s (400 k-points) on 4 vCPUs (AMD EPYC), summing to 2.4 min.", "r²SCAN single point, 5 runs (spin-polarised, light settings): from 10 s (14 atoms, 160 k-points) to 23 s (28 atoms, 96 k-points) on 16 vCPUs (AMD EPYC), summing to 69 s.", "r²SCAN relaxation, 2 runs (14 atoms): 11 s (160 k-points, 6 steps) and 19 s (400 k-points, 5 steps) on 16 vCPUs (AMD EPYC).", "r²SCAN single point with band energies (14 atoms, 180 k-points, bands at 118 k-points): 15 s on 16 vCPUs (AMD EPYC).", "Together these used 41 vCPU-minutes."]}}